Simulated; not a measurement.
{"formula": "Y2Be2GeO7", "space_group": "P-42_1m", "property": "Raman spectrum", "method": {"name": "harmonic modes at Γ, from force constants, Born charges and Raman tensors by perturbation theory in r²SCAN, with Placzek's formula for a powder's areas at 532 nm and 300 K, off resonance", "program": "The DFT code, with our own scripts for the modes, their symmetries and their areas", "known_error": "In our tests on 40 insulators, half of 110 measured Raman lines were met within 1.4%, and nine in ten within 7%; the line of largest area was the one that is measured strongest in 8 of 10 crystals (whose spectra we took from memory), and no efficiency was set against a measured one."}, "notes": ["Strongest means of largest area. Widths aren't calculated, and a narrow line may stand taller.", "Only a few kinds of bond are examined in naming a mode's motion, so it may also stretch others.", "The remaining notes are on the crystal's structure and ground state.", "The gap in r²SCAN is typically 20 to 30% too narrow, by our tests."], "values": {"lines_allowed_by_symmetry": 45, "strongest_line_cm-1": 855, "strongest_line_percent_of_area": 31, "strongest_line_efficiency_1e-9_per_cm_per_sr": 53, "total_efficiency_1e-9_per_cm_per_sr": 170, "lines": [{"frequency_cm-1": 110, "symmetry": "E", "area_percent_of_strongest": "<1", "kinetic_energy_and_motion": "Y 64%, O 23%"}, {"frequency_cm-1": 115, "symmetry": "B1", "area_percent_of_strongest": 1, "kinetic_energy_and_motion": "Y 85%"}, {"frequency_cm-1": 142, "symmetry": "A1", "area_percent_of_strongest": 1, "kinetic_energy_and_motion": "Y 98%"}, {"frequency_cm-1": 153, "symmetry": "E", "area_percent_of_strongest": "<1", "kinetic_energy_and_motion": "Y 61%, Ge 24%"}, {"frequency_cm-1": 185, "symmetry": "B1", "area_percent_of_strongest": 4, "kinetic_energy_and_motion": "Ge 59%, O 26%"}, {"frequency_cm-1": 193, "symmetry": "E", "area_percent_of_strongest": 3, "kinetic_energy_and_motion": "Y 51%, Ge 26%, O 19%"}, {"frequency_cm-1": 197, "symmetry": "A1", "area_percent_of_strongest": "<1", "kinetic_energy_and_motion": "Y 76%, O 21%"}, {"frequency_cm-1": 216, "symmetry": "E", "area_percent_of_strongest": 2, "kinetic_energy_and_motion": "Y 39%, Ge 30%, O 28%"}, {"frequency_cm-1": 220, "symmetry": "B2", "area_percent_of_strongest": 2, "kinetic_energy_and_motion": "Y 45%, Ge 31%, O 24%"}, {"frequency_cm-1": 256, "symmetry": "B2", "area_percent_of_strongest": 1, "kinetic_energy_and_motion": "Y 68%, O 17%"}, {"frequency_cm-1": 260, "symmetry": "E", "area_percent_of_strongest": 3, "kinetic_energy_and_motion": "O 70%, Y 21%"}, {"frequency_cm-1": 265, "symmetry": "B1", "area_percent_of_strongest": 12, "kinetic_energy_and_motion": "O 94%"}, {"frequency_cm-1": 271, "symmetry": "E", "area_percent_of_strongest": 20, "kinetic_energy_and_motion": "O 91%"}, {"frequency_cm-1": 297, "symmetry": "A1", "area_percent_of_strongest": 3, "kinetic_energy_and_motion": "O 76%, Y 21%"}, {"frequency_cm-1": 300, "symmetry": "E", "area_percent_of_strongest": "<1", "kinetic_energy_and_motion": "O 77%"}, {"frequency_cm-1": 317, "symmetry": "A1", "area_percent_of_strongest": 6, "kinetic_energy_and_motion": "O 87%"}, {"frequency_cm-1": 322, "symmetry": "B2", "area_percent_of_strongest": "<1", "kinetic_energy_and_motion": "O 51%, Y 24%, Ge 17%"}, {"frequency_cm-1": 326, "symmetry": "E", "area_percent_of_strongest": 2, "kinetic_energy_and_motion": "O 74%, Ge 21%"}, {"frequency_cm-1": 343, "symmetry": "B1", "area_percent_of_strongest": 25, "kinetic_energy_and_motion": "O 91%"}, {"frequency_cm-1": 351, "symmetry": "A1", "area_percent_of_strongest": 7, "kinetic_energy_and_motion": "O 94%"}, {"frequency_cm-1": 353, "symmetry": "E", "area_percent_of_strongest": 7, "kinetic_energy_and_motion": "O 88%"}, {"frequency_cm-1": 385, "symmetry": "B2", "area_percent_of_strongest": 6, "kinetic_energy_and_motion": "O 89%"}, {"frequency_cm-1": 394, "symmetry": "E", "area_percent_of_strongest": 11, "kinetic_energy_and_motion": "O 83%"}, {"frequency_cm-1": 441, "symmetry": "B2", "area_percent_of_strongest": 7, "kinetic_energy_and_motion": "O 85%"}, {"frequency_cm-1": 471, "symmetry": "B1", "area_percent_of_strongest": 4, "kinetic_energy_and_motion": "O 91%"}, {"frequency_cm-1": 481, "symmetry": "E", "area_percent_of_strongest": 3, "kinetic_energy_and_motion": "O 83%"}, {"frequency_cm-1": 482, "symmetry": "A1", "area_percent_of_strongest": 23, "kinetic_energy_and_motion": "O 97%"}, {"frequency_cm-1": 491, "symmetry": "B2", "area_percent_of_strongest": 2, "kinetic_energy_and_motion": "O 90%"}, {"frequency_cm-1": 526, "symmetry": "E", "area_percent_of_strongest": 10, "kinetic_energy_and_motion": "O 81%"}, {"frequency_cm-1": 583, "symmetry": "E", "area_percent_of_strongest": "<1", "kinetic_energy_and_motion": "O 57%, Be 42%"}, {"frequency_cm-1": 615, "symmetry": "B1", "area_percent_of_strongest": "<1", "kinetic_energy_and_motion": "Be 87%; stretches Be–O"}, {"frequency_cm-1": 629, "symmetry": "B2", "area_percent_of_strongest": "<1", "kinetic_energy_and_motion": "O 97%"}, {"frequency_cm-1": 634, "symmetry": "A1", "area_percent_of_strongest": 1, "kinetic_energy_and_motion": "O 95%"}, {"frequency_cm-1": 668, "symmetry": "E", "area_percent_of_strongest": "<1", "kinetic_energy_and_motion": "Be 68%, O 29%; stretches Be–O"}, {"frequency_cm-1": 750, "symmetry": "A1", "area_percent_of_strongest": 11, "kinetic_energy_and_motion": "Be 73%, O 27%; stretches Be–O"}, {"frequency_cm-1": 770, "symmetry": "E", "area_percent_of_strongest": 7, "kinetic_energy_and_motion": "O 64%, Be 29%; stretches Be–O"}, {"frequency_cm-1": 772, "symmetry": "E", "area_percent_of_strongest": 12, "kinetic_energy_and_motion": "O 73%, Be 17%"}, {"frequency_cm-1": 780, "symmetry": "B1", "area_percent_of_strongest": "<1", "kinetic_energy_and_motion": "O 85%"}, {"frequency_cm-1": 788, "symmetry": "B2", "area_percent_of_strongest": 3, "kinetic_energy_and_motion": "Be 80%, O 18%; stretches Be–O"}, {"frequency_cm-1": 831, "symmetry": "B2", "area_percent_of_strongest": "<1", "kinetic_energy_and_motion": "O 85%"}, {"frequency_cm-1": 836, "symmetry": "E", "area_percent_of_strongest": 1, "kinetic_energy_and_motion": "O 65%, Be 26%"}, {"frequency_cm-1": 855, "symmetry": "A1", "area_percent_of_strongest": 100, "kinetic_energy_and_motion": "O 80%, Be 20%; stretches Be–O"}, {"frequency_cm-1": 901, "symmetry": "A1", "area_percent_of_strongest": 14, "kinetic_energy_and_motion": "Be 79%, O 21%; stretches Be–O"}, {"frequency_cm-1": 913, "symmetry": "B2", "area_percent_of_strongest": "<1", "kinetic_energy_and_motion": "Be 84%, O 15%; stretches Be–O"}, {"frequency_cm-1": 977, "symmetry": "E", "area_percent_of_strongest": "<1", "kinetic_energy_and_motion": "O 51%, Be 47%; stretches Be–O"}], "optical_modes_by_where_symmetry_allows_them": {"Raman": "10A1 + 7B1", "Raman and infrared": "10B2 + 18E", "neither Raman nor infrared": "6A2"}, "mean_electronic_permittivity": 3.53}, "structure": {"cell": {"a": 7.393, "c": 4.785}, "sites": [["Y", "4e", 0.1585, 0.6585, 0.4949], ["Be", "4e", 0.3648, 0.8648, 0.0479], ["Ge", "2a", 0, 0, 0], ["O", "2c", 0, 0.5, 0.8138], ["O", "4e", 0.3577, 0.8577, 0.7182], ["O", "8f", 0.0814, 0.1711, 0.7842]], "relaxed_in": "r²SCAN", "starting_structure": "a measured one from the Crystallography Open Database"}, "ground_state": {"method": "r²SCAN", "program": "dft", "energy_above_hull_meV_per_atom": 0, "magnetic_order": "none"}, "notes_on_the_results": {"notes": ["In the vibration at 855 cm⁻¹, with the largest move of an atom taken as 0.1 Å, the first-order changes of length include −0.11 to +0.14 Å for Be–O (1.56 to 1.69 Å long, and changing most at 1.58), +0.10 Å for Ge–O (1.74 Å long) and −0.06 to 0.00 Å for Y–O (2.25 to 2.58 Å long, and changing most at 2.34).", "For the three strongest lines, the sites with at least 15% of the kinetic energy are: O3 (72%) and Be (20%) in the A1 line at 855 cm⁻¹; O3 (78%) in the B1 line at 343 cm⁻¹; O3 (56%) and O1 (29%) in the A1 line at 482 cm⁻¹. An element's sites are numbered in the structure's order.", "Polar modes are given at their transverse frequencies, with only the Raman area that is scattered within about 15 cm⁻¹ of those. Their longitudinal and oblique waves scatter at other frequencies, up to 1023 cm⁻¹, and are left out of the lines, the total and the shares.", "A separate calculation of its harmonic spectrum, by frozen waves, found no imaginary mode at its own wavevectors."]}, "run_times": {"this_property": ["r²SCAN DFPT Γ-point phonons, permittivity and Born charges with their ground state (24 atoms, 45 k-points, further k-points of its own for the field's response): 47 s on 16 vCPUs (Intel Xeon).", "r²SCAN DFPT Raman tensors and χ⁽²⁾ with their ground state (24 atoms, 36 k-points, further k-points of its own for the field's response): 96 s on 16 vCPUs (Intel Xeon).", "Together these used 38 vCPU-minutes."]}}